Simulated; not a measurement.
{"formula": "LaAcCuS4", "space_group": "P2_1/m", "property": "electric field gradients and quadrupole couplings", "method": {"name": "r²SCAN", "program": "dft", "known_error": "In our tests on 74 crystals, 83 quadrupole couplings of various elements lay typically 10% from the measured ones, and within 25% four times in five, though small ones can be far off."}, "notes": ["The gradients are for atoms at rest. Vzz is the tensor's principal value of largest size. A coupling is the size of eQVzz/h, for the isotope's tabulated quadrupole moment Q (Stone, IAEA, INDC(NDS)-0833, 2021). A site's number counts its element's sites in the structure's order.", "We haven't compared a gradient at Ac with measurement, so the known error doesn't cover it.", "The values leave out spin–orbit coupling."], "caution": "Some of these results are doubtful; see the notes after them.", "structure": {"cell": {"a": 6.882, "b": 5.849, "c": 8.396, "beta": 107.46}, "sites": [["La", "2e", 0.2428, 0.25, 0.4387], ["Cu", "2e", 0.741, 0.25, 0.3132], ["Ac", "2e", 0.2269, 0.25, 0.9304], ["S", "2e", 0.9186, 0.25, 0.5912], ["S", "2e", 0.9273, 0.25, 0.1239], ["S", "4f", 0.4901, 0.5115, 0.2492]], "relaxed_in": "r²SCAN", "starting_structure": "a calculated one from the Alexandria database"}, "values": {"sites": {"La": {"Vzz_1e21_V_per_m2": 4.44, "asymmetry": 0.83, "isotope": "139La", "quadrupole_coupling_size_MHz": 22.1, "highest_NQR_line_MHz": 4.39}, "Cu": {"Vzz_1e21_V_per_m2": 4.68, "asymmetry": 0.95, "Vzz_axis": "along b", "isotope": "63Cu", "quadrupole_coupling_size_MHz": 24.9, "highest_NQR_line_MHz": 14.2}, "Ac": {"Vzz_1e21_V_per_m2": 9.13, "asymmetry": 0.49}, "S1": {"Vzz_1e21_V_per_m2": 3.66, "asymmetry": 0.63, "isotope": "33S", "quadrupole_coupling_size_MHz": 6.15, "highest_NQR_line_MHz": 3.27}, "S2": {"Vzz_1e21_V_per_m2": 3.85, "asymmetry": 0.61, "isotope": "33S", "quadrupole_coupling_size_MHz": 6.46, "highest_NQR_line_MHz": 3.42}, "S3": {"Vzz_1e21_V_per_m2": 10.8, "asymmetry": 0.22, "isotope": "33S", "quadrupole_coupling_size_MHz": 18.1, "highest_NQR_line_MHz": 9.1}}}, "ground_state": {"method": "r²SCAN", "program": "dft", "energy_above_hull_meV_per_atom": 12, "magnetic_order": "none"}, "notes_on_the_results": {"notes": ["By Löwdin's projections, Cu's d orbitals hold 9.69 electrons, and dxy + dx²−y² − (dxz + dyz)/2 − dz² is +0.03, with z along the axis of Vzz. These counts move charge from anions to cations, so they compare only between sites with like neighbours, and to about 0.03 electron. A positive imbalance makes Vzz more positive, but uneven p orbitals, which aren't counted, often outweigh it.", "At La, Ac, S1, S2 and S3, a coarser mesh of k-points may change the gradient by up to a quarter, or by 0.04 × 10²¹ V/m² where it is small.", "Where the asymmetry is near 1, Vzz's sign and axis say little."]}, "run_times": {"this_property": ["r²SCAN single point with electric field gradients, 2 runs (14 atoms): 31 s (294 k-points) and 53 s (588 k-points) on 16 vCPUs (Intel Xeon).", "r²SCAN single point (14 atoms, 294 k-points): 36 s on 16 vCPUs (Intel Xeon).", "Together these used 32 vCPU-minutes."]}}